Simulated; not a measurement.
{"formula": "Ba3ZnPtO6", "space_group": "R-3c", "property": "lattice thermal conductivity", "of": {"temperature_K": 600}, "method": {"name": "the phonons' Boltzmann equation with three-phonon, four-phonon and isotope scattering, and wave-like tunnelling between branches, on forces from r²SCAN", "program": "The DFT code, phono3py 4.13 and FourPhonon 1.3, with our own scripts for the force constants", "known_error": "In our tests near 300 K, some in PBEsol, crystals that were too anharmonic for this method or had imaginary modes came out at 0.3 to 4 times the measured value."}, "notes": ["The crystal is taken as perfectly ordered, and any mixing of its elements on one kind of site, as in a solid solution, would usually lower the conductivity, and greatly if their masses differ widely.", "Wavevectors q are in the reciprocal axes of the conventional cell.", "The values leave out spin–orbit coupling.", "The remaining notes are on the crystal's structure and ground state.", "In our tests on compounds of Rh, Ir, Pd, Pt or Au with oxygen or a halogen, the gap in r²SCAN was typically 30 to 50% narrower than HSE06's, which may itself be too wide.", "With spin–orbit coupling a gap in r²SCAN is usually too narrow, so it needn't be nearer the real one than the gap without."], "caution": "Some of these results are doubtful; see the notes after them.", "structure": {"cell": {"a": 10.118, "c": 11.49}, "sites": [["Ba", "18e", 0.3621, 0, 0.25], ["Zn", "6a", 0, 0, 0.25], ["Pt", "6b", 0, 0, 0], ["O", "36f", 0.0161, 0.1619, 0.3856]], "relaxed_in": "r²SCAN", "starting_structure": "a guess, made by putting other elements into another crystal's structure, and relaxing or resizing it with learned potentials"}, "values": {"conductivity_W_per_m_K": null}, "ground_state": {"method": "r²SCAN", "program": "dft", "energy_above_hull_meV_per_atom": 0, "magnetic_order": "none"}, "notes_on_the_results": {"notes": ["The conductivity isn't settled, since at 600 K the calculated widths of its phonons are on average 19.3% of their frequencies, counting none as over 100%, and we trust this perturbation theory only up to 8%. Without four-phonon scattering, whose calculated rates are unsure once they are so high, the mean width would be 12.2%. The fitted force constants give no imaginary phonon.", "The solution itself came to 1.03 W/(m K), as a mean over directions. That and the figures below may be far off, and count as no values. In our tests, crystals that were too anharmonic mostly came out at 0.4 to 0.9 times their measured conductivities, but CuI at 4 times. The force constants were fitted to the forces in 64 randomly displaced supercells, with Born charges found by perturbation theory with r²SCAN.", "By direction, the solution came to 0.87 W/(m K) in the plane of a and b, and 1.36 along c.", "The heat capacity is 2.56 MJ/(m³ K). In displacements as large as classical thermal motion's, the cubic forces are 22% of the harmonic ones. The strongest bonds set that figure, which says little of a loosely held atom. Over all the modes, most of which carry little heat, the phonons' widths are on average 19.3% of their frequencies, and would be 12.2% without four-phonon scattering. Four-phonon collisions make 31% of the scattering of those that carry the heat.", "Half of the heat is carried by phonons below 52 cm⁻¹, and nine tenths below 363, in a spectrum that reaches 607 and whose widest gap runs from 452 to 498. Half is carried by free paths of over 2.5 nm, in modes that hold 1.0% of the heat capacity. Half is carried by phonons that are faster than 2.5 km/s, and half by those that live longer than 1.0 ps. These medians follow whichever modes still carry the heat, so more scattering can raise them.", "By frequency, in steps of 100 cm⁻¹ from zero, the shares of the heat are 72, 12, 3, 4, 1 and 8%. By branch, counted from the lowest at each wavevector, the first 6 carry 10, 32, 22, 3, 1 and 1%, and the other 60 together 31%.", "These are the 8 modes with the largest shares of the heat on this mesh of 375 wavevectors, each with its number of equivalent wavevectors, its frequency, speed and lifetime, and their joint share: branch 3 at q = (1/5, 0, 0), ×6, 37 cm⁻¹, 4.8 km/s, 4.2 ps, 7.6%; branch 2 at q = (1/5, 0, 0), ×6, 19 cm⁻¹, 2.6 km/s, 12 ps, 6.4%; branch 2 at q = (1/5, 0, 1/5), ×6, 28 cm⁻¹, 3.0 km/s, 8.8 ps, 5.2%; branch 2 at q = (0, 1/5, 1/5), ×6, 27 cm⁻¹, 3.0 km/s, 5.7 ps, 3.3%; branch 3 at q = (0, 0, 1/5), ×2, 31 cm⁻¹, 5.1 km/s, 4.5 ps, 2.4%; branch 3 at q = (0, 1/5, 1/5), ×6, 43 cm⁻¹, 4.3 km/s, 1.6 ps, 1.8%; branch 2 at q = (1/5, 1/5, 0), ×6, 33 cm⁻¹, 2.5 km/s, 5.0 ps, 1.7%; branch 2 at q = (1/5, 1/5, 1/5), ×12, 35 cm⁻¹, 2.4 km/s, 2.8 ps, 1.7%. The modes nearest Γ also stand for the longer waves that the mesh misses, so their shares, and those of the lowest frequencies, depend on the mesh. The four-phonon rates are sampled at random, so the lifetime and share of a mode that is scattered mostly that way can be far off.", "It would be 25% higher without four-phonon scattering, the same with one isotope of each element, and the same by relaxation times. Tunnelling between modes gives 53% of it, or 0.55 W/(m K), which is left out of the shares of the heat above. Our own correction for the longest sound waves, which phono3py's mesh samples poorly, gives 6% of the conductivity. In grains of 100 nm, whose walls scatter every phonon, it is 0.99 W/(m K), or 96% as much. That includes 0.55 W/(m K) of tunnelling, which was calculated again with the walls' scattering added to the modes' widths. Of the heat in those grains, tunnelling aside, half is carried below 58 cm⁻¹ and nine tenths below 376, and the lowest three branches carry 61%. With tunnelling, the conductivity within such a grain is 0.83 W/(m K) along a, 0.83 along b and 1.32 along c. Tunnelling isn't calculated again for the mean values without four-phonon scattering and with one isotope of each element, but is held at 0.55 W/(m K).", "By the fitted force constants, the lowest optical mode at Γ is 85 cm⁻¹, moving the atoms mostly along c, with 98% of its kinetic energy on Ba; and the lowest mode of the waves that double the cell, at q = (0, 1/2, 1), is 18 cm⁻¹, with 51% of its kinetic energy on Ba and 49% on O. Under 40 cm⁻¹ the fit can be off by tens of cm⁻¹, and can hide a weak instability. A mode can be low because its atoms are heavy, so these shares needn't show which atom is held most loosely.", "At 600 K its phonons are strongly damped. Heat then also shifts their frequencies, which is left out, and can change the value by a third or more.", "In its harmonic spectrum, by frozen waves, a mode at Γ or on the zone's boundary is too soft, beside the calculation's noise, to be sure of its frequency or that it's real."]}, "run_times": {"this_property": ["Drawing of randomly displaced supercells: 2 s on 4 vCPUs (AMD EPYC).", "r²SCAN single point, 68 runs: from 9 s (66 atoms, 4 k-points) to 33 s (110 atoms, 2×2×2 k-mesh) on 16 vCPUs (AMD EPYC), summing to 18 min.", "r²SCAN DFPT permittivity and Born charges with their ground state (22 atoms, 32 k-points, further k-points of its own for the field's response): 16 s on 16 vCPUs (AMD EPYC).", "phono3py and FourPhonon, phonon Boltzmann transport with three-phonon scattering and randomly sampled four-phonon processes, after a fit of force constants to given forces (22 atoms, 375 three-phonon q-points): 6.2 min on 16 vCPUs (AMD EPYC).", "Together these used 6.4 vCPU-hours."]}}